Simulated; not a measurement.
{"formula": "Cu2(SeH)Se", "space_group": "C2/m", "property": "optical response and colour of a metal", "method": {"name": "r²SCAN+rVV10", "program": "dft", "known_error": "In our tests on 21 metals, its reflectance near 633 nm missed the measured one by 4 percentage points in the median, but by 19 to 28 in copper, TiN and AuAl₂, and in an earlier test by 38 in VN."}, "notes": ["The spectrum is that of independent particles, without local fields or spin–orbit coupling. The free electrons' damping isn't calculated, but taken as 0.1 eV. The transitions between bands are smeared by 0.1 eV, and their lifetimes, which would smooth peaks and dips, are left out.", "A reflectance is a flat surface's at normal incidence, and the colour is that of its mirror reflection in daylight. They and ε are means over polarisations. The film is free-standing and has that mean ε, and the sunlight is AM1.5G. The sphere is far smaller than the wavelength, and a value for a range is a mean over photon energy. The dip is the lowest clear local minimum from 390 to 750 nm, and its place is only rough.", "r²SCAN+rVV10 puts the filled d bands of Cu too high, so any transitions from them begin too low, in a true metal by some tenths of an eV.", "The lowest plasmon is taken as the first energy at which ε₁ rises through zero with an ε₂ under 2, or under 5 if that zero is sharp. The strongest peak of energy loss can lie far higher."], "caution": "The crystal's structure or ground state is in some doubt; see the notes after the results.", "structure": {"cell": {"a": 14.426, "b": 4, "c": 6.469, "beta": 114.24}, "sites": [["Cu", "4i", 0.0553, 0, 0.3825], ["Cu", "4i", 0.3102, 0, -0.0009], ["H", "4i", 0.2842, 0, 0.5126], ["Se", "4i", 0.1255, 0, 0.7868], ["Se", "4i", 0.3812, 0, 0.7156]], "relaxed_in": "r²SCAN+rVV10", "starting_structure": "a calculated one from the Alexandria database"}, "values": {"unscreened_plasma_energy_of_free_electrons_eV": 2.44, "least_unscreened_plasma_energy_over_polarisations_eV": 2.05, "polarisation_of_plasmon_and_onset": "in the direction in which the crystal conducts best", "lowest_plasmon_eV": 1.77, "interband_onset_eV": null, "width_of_clear_window_above_plasmon_eV": 0.0, "reflectance_percent": {"450 nm": 18, "550 nm": 14, "633 nm": 11, "650 nm": 12}, "permittivity_at_633_nm": {"ε1": 1.9, "ε2": 1.8}, "dip_in_reflectance": {"wavelength_nm": 610, "reflectance_percent": 10}, "interband_ε2": {"0.5 eV": 30, "0.75 eV": 23, "1 eV": 12, "1.25 eV": 7.0, "1.5 eV": 3.8, "2 eV": 1.6, "3 eV": 3.5, "5 eV": 5.7}, "colour_CIELAB": {"L*": 44, "a*": -4, "b*": -11, "C*": 11}, "sunlight_absorbed_by_an_opaque_piece_percent": 65, "daylight_through_a_10_nm_film_percent": 80, "width_of_hyperbolic_range_eV": 0.0, "absorption_of_a_small_sphere_in_water_um2_per_um3": {"400 to 700 nm": 10, "700 to 1350 nm": 22}, "mean_interband_ε2_from_800_to_2500_nm": 14}, "ground_state": {"method": "r²SCAN+rVV10", "program": "dft", "energy_above_hull_meV_per_atom": 31, "magnetic_order": "none"}, "notes_on_the_results": {"notes": ["The free electrons' plasma energy is 2.44 eV (2.9 along b, 2.3 at 14° from c and 2.1 at 38° from a). The plasmon is given for light polarised in the direction in which the crystal conducts best. With the transitions between bands, the lowest plasmon lies at 1.77 eV, where that polarisation's ε₁ rises through zero and ε₂, with the free electrons' part, is 1.9.", "For light polarised in the direction in which the crystal conducts best, the ε₂ of the transitions between bands is already over 1 at 0.3 eV, the lowest energy that is looked at, so no onset is given. It is over 1 at the plasmon, so no clear window, in which it would stay under 1, opens there.", "At 633 nm, depending on the polarisation, the reflectance runs from 8 to 14%, a contrast of 6 points.", "Between 0.5 and 5 eV, a small sphere of it in water absorbs with its most prominent peak at 1.58 eV, where its cross-section for each volume is 39 μm² per μm³ and ε is −2.4 + 2.7i for the polarisation that absorbs most. The sphere's plasmon needs ε₁ near −3.5 and a small ε₂.", "From 1.50 eV to 1.82 eV, ε₁ is negative for one polarisation and positive for another. But to count as hyperbolic it has to be larger in size than ε₂ in both, and no such range is 0.05 eV wide. Within that stretch it comes nearest at 1.69 eV, where ε is −1.4 + 2.8i nearly perpendicular to the ab plane and 1.5 + 3.0i at 6° from a.", "The remaining notes are on the crystal's structure and ground state.", "The crystal's relaxation moved far from the starting structure.", "The crystal's strongest bonds, judged by their lengths, formed layers before its relaxation, and now form a three-dimensional network."]}, "run_times": {"this_property": ["r²SCAN+rVV10 single point with independent-particle optics (10 atoms, 384 k-points, 123 bands, k·p interpolation between the k-points): 60 s on 16 vCPUs (Intel Xeon)."]}}